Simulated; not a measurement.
{"formula": "YTiGe", "space_group": "I4/mmm", "property": "phonon spectrum", "method": {"name": "harmonic phonons by finite displacements in r²SCAN", "program": "The DFT code for the forces and phonopy 4.13 for the interpolation, with our own scripts for the force constants and sums", "known_error": "In our tests on crystals that r²SCAN makes magnetic metals, the highest optical frequency at Γ, without any longitudinal shift, was typically 4% from the measured one and at worst 19% (12 crystals), but it gave a stable ferromagnet (hcp Co) a large imaginary mode in two programs."}, "notes": ["The force constants are from frozen waves at 10 distinct wavevectors, on a superlattice that is at least 11 Å across.", "The electrons are smeared by 0.15 eV, which weakens any anomaly that comes from the Fermi surface.", "The sums over the modes are given whether or not the crystal survives to each temperature, and leave out anharmonicity, thermal expansion, the electrons' part and the spins' part.", "The k-points can move a metal's low modes far: in our tests a denser mesh raised one by half in one metal, and made a large imaginary one real in another.", "The spectrum is that of this magnetic state, and weak moments that the real metal lacks could hide an instability.", "An instability that the Fermi surface causes between the calculated wavevectors could be missed, as could a weak one to a uniform strain.", "The Debye temperature is that of a Debye spectrum with the same mean frequency, and can lie far from the usual one, which rests on the sound waves.", "The dispersion's lines are in the reciprocal axes of the conventional cell, and run from Γ up to the wave that doubles the primitive cell. A point with * is interpolated, which is least sure for the lowest branches, and can make a real mode imaginary.", "Wavevectors q are in the reciprocal axes of the conventional cell.", "The remaining notes are on the crystal's structure and ground state.", "r²SCAN can give a metal moments that are too large, or that the real one lacks, and can choose the wrong order."], "structure": {"cell": {"a": 4.057, "c": 15.437}, "sites": [["Y", "4e", 0, 0, 0.1745], ["Ti", "4c", 0, 0.5, 0], ["Ge", "4e", 0, 0, 0.378]], "relaxed_in": "r²SCAN", "starting_structure": "a calculated one from the Materials Project"}, "values": {"has_imaginary_modes": false, "highest_frequency_cm-1": 252, "optical_frequencies_at_gamma_cm-1": [104, 104, 152, 156, 156, 165, 172, 183, 183, 191, 191, 214, 232, 232, 251], "frequencies_at_zone_boundary_cm-1": {"q = (0, 0, 1)": [61, 61, 78, 78, 103, 119, 154, 161, 161, 176, 185, 185, 186, 186, 212, 232, 232, 252], "q = (1/2, 1/2, 0)": [71, 103, 108, 116, 121, 131, 138, 141, 143, 158, 175, 176, 192, 197, 214, 237, 237, 249], "q = (1/2, 0, 1/2)": [104, 114, 119, 131, 141, 141, 146, 157, 161, 164, 175, 175, 189, 204, 221, 231, 239, 242]}, "dispersion_cm-1": {"(ζ, 0, 0)": {"ζ = 0": [0, 0, 0, 104, 104, 152, 156, 156, 165, 172, 183, 183, 191, 191, 214, 232, 232, 251], "ζ = 1/4*": [69, 82, 94, 112, 122, 129, 149, 164, 170, 171, 182, 184, 187, 188, 224, 228, 236, 247], "ζ = 1/2": [106, 113, 119, 130, 140, 142, 146, 157, 161, 164, 174, 176, 188, 204, 221, 232, 239, 242], "ζ = 3/4*": [76, 84, 103, 103, 134, 136, 152, 158, 167, 168, 178, 180, 186, 189, 220, 229, 238, 246], "ζ = 1": [61, 61, 78, 78, 103, 119, 154, 161, 161, 176, 185, 185, 186, 186, 212, 232, 232, 252]}, "(ζ, ζ, 0)": {"ζ = 0": [0, 0, 0, 104, 104, 152, 156, 156, 165, 172, 183, 183, 191, 191, 214, 232, 232, 251], "ζ = 1/8*": [36, 50, 85, 107, 114, 142, 152, 152, 170, 181, 182, 183, 185, 188, 220, 230, 234, 248], "ζ = 1/4": [64, 95, 113, 126, 130, 135, 138, 156, 165, 174, 176, 179, 183, 196, 215, 229, 242, 243], "ζ = 3/8*": [82, 114, 117, 119, 126, 130, 134, 149, 154, 154, 178, 181, 188, 196, 209, 235, 239, 248], "ζ = 1/2": [71, 103, 108, 116, 121, 131, 138, 141, 143, 158, 175, 176, 192, 197, 214, 237, 237, 249]}, "(0, 0, ζ)": {"ζ = 0": [0, 0, 0, 104, 104, 152, 156, 156, 165, 172, 183, 183, 191, 191, 214, 232, 232, 251], "ζ = 1/4*": [18, 18, 30, 102, 102, 151, 157, 157, 161, 173, 183, 183, 191, 191, 214, 232, 232, 251], "ζ = 1/2": [36, 36, 59, 95, 95, 146, 155, 159, 159, 175, 183, 183, 190, 190, 212, 232, 232, 251], "ζ = 3/4*": [52, 52, 86, 86, 86, 132, 154, 160, 160, 176, 184, 184, 188, 188, 212, 232, 232, 252], "ζ = 1": [61, 61, 78, 78, 103, 119, 154, 161, 161, 176, 185, 185, 186, 186, 212, 232, 232, 252]}}, "density_of_states": {"bin_width_cm-1": 20, "percent_of_modes": [0, 0, 1, 2, 5, 11, 14, 13, 16, 14, 6, 11, 7]}, "mean_frequency_cm-1": 165, "mean_frequency_by_element_cm-1": {"Y": 141, "Ti": 192, "Ge": 160}, "debye_temperature_of_the_mean_frequency_K": 316, "widest_gap_cm-1": 0, "zero_point_energy_meV_per_atom": 30.6, "vibrational_free_energy_meV_per_atom": {"50 K": 30, "100 K": 27, "200 K": 9, "298 K": -19, "600 K": -151, "1000 K": -385}, "vibrational_entropy_J_per_K_mol_atoms": {"50 K": 2.3, "100 K": 10.0, "200 K": 23.5, "298 K": 32.6, "600 K": 49.6, "1000 K": 62.2}, "isochoric_heat_capacity_J_per_K_mol_atoms": {"50 K": 6.2, "100 K": 15.9, "200 K": 22.1, "298 K": 23.6, "600 K": 24.6, "1000 K": 24.8}, "isochoric_specific_heat_at_298_K_J_per_g_K": 0.338, "mean_on_site_force_constant_N_per_m": {"Y": 112, "Ti": 111, "Ge": 118}, "rms_displacement_along_one_axis_at_298_K_Å": {"Y": 0.075, "Ti": 0.081, "Ge": 0.076}, "rms_displacement_along_one_axis_at_0_K_Å": {"Y": 0.038, "Ti": 0.045, "Ge": 0.04}, "rms_displacement_by_axis_at_298_K_Å": {"Y": {"c": 0.074, "perpendicular to c": 0.076}, "Ti": {"c": 0.071, "perpendicular to c": 0.086}, "Ge": {"c": 0.077, "perpendicular to c": 0.075}}}, "ground_state": {"method": "r²SCAN", "program": "dft", "energy_above_hull_meV_per_atom": 0, "magnetic_order": "ferromagnetic"}, "notes_on_the_results": {"notes": ["The zone's boundary is listed only where a wave doubles the cell. The softest mode there has 41% of its kinetic energy on Ge, 30% on Ti and 29% on Y, and moves the atoms mostly perpendicular to c.", "The spectrum has no gap wider than 6 cm⁻¹.", "The forces are those of its calculated ferromagnetic order at 0 K."]}, "run_times": {"this_property": ["r²SCAN single point (6 atoms, 1,024 k-points, spin-polarised): 37 s on 4 vCPUs (Intel Xeon).", "r²SCAN single point, 39 runs (spin-polarised): from 36 s (6 atoms, 1,024 k-points) to 11 min (24 atoms, 256 k-points) on 16 vCPUs, summing to 2.4 h.", "phonopy, phonon spectrum and thermal properties from given force constants (6 atoms): 2 s on 4 vCPUs (Intel Xeon).", "phonopy, phonon density of states from given force constants (6 atoms): 1 s on 4 vCPUs (Intel Xeon).", "phonopy, phonon dispersion from given force constants (6 atoms): 1 s on 4 vCPUs (Intel Xeon).", "Together these used 39 vCPU-hours."]}}